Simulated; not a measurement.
{"formula": "VN", "space_group": "Fm-3m", "property": "relaxed structure and ground state", "method": {"name": "r²SCAN", "program": "ABINIT 10.8.3", "in_general": "The crystal is relaxed with density functional theory in ABINIT, a plane-wave PAW code, using r²SCAN, a meta-GGA functional, with spin. DFT starts from a learned potential's guess (PET-MAD or PET-OMat) where that lies near the starting structure, and from the starting structure too where the guess goes far. A few collinear magnetic orders are tried wherever a moment survives, and the relaxation keeps the starting symmetry unless such an order lowers it. All this is at 0 K, for perfectly ordered crystals, without zero-point energy, spin–orbit coupling, a Hubbard U or long-range dispersion forces. ABINIT's PAW files are the JTH set, which was made with PBE.", "caveats": ["In our tests r²SCAN made most magnetic metals' net moments too large, a few by over half. A weak moment can be several times too large, and even a large one may not be real.", "With this program's PAW files, the formation energies of some oxides, nitrides and fluorides lay 0.04 to 0.07 eV per atom from another program's in tests."]}, "notes": ["In our tests r²SCAN made most magnetic metals' net moments too large, a few by over half. A weak moment can be several times too large, and even a large one may not be real."], "values": {"volume_Å3_per_atom": 9.01, "density_g_per_cm3": 5.99, "formation_energy_eV_per_atom": -1.19, "band_gap_eV": 0.0, "magnetic_order": "antiferromagnetic", "net_spin_moment_μB_per_formula_unit": 0.0, "largest_atomic_spin_moment_μB": 1.09}, "structure": {"cell": {"a": 4.161}, "sites": [["V", "4a", 0, 0, 0], ["N", "4b", 0.5, 0.5, 0.5]], "relaxed_in": "r²SCAN", "starting_structure": "a measured one from the Crystallography Open Database", "before_relaxation": {"space_group": "Fm-3m", "cell": {"a": 4.133}, "sites": [["V", "4a", 0, 0, 0], ["N", "4b", 0.5, 0.5, 0.5]]}}, "measured": ["Measured at an unlisted temperature: a = 4.133 Å (Sharygin et al., Minerals, 2020; COD 1557477). The relaxed volume is 2.0% larger."], "notes_on_the_results": {"notes": ["Relaxed VN: space group Fm-3m, 2 atoms in the primitive cell, 9.01 Å³ per atom, 5.99 g/cm³", "Neighbours: V has 6 N at 2.08 Å and 12 V at 2.94 Å [VN₆ octahedron]. N has 6 V at 2.08 Å.", "Formation energy: −1.190 eV per atom, from bcc V (space group Im-3m) and N₂ molecules.", "Magnetism: antiferromagnetic, with no net moment. Spins are opposed in 2/3 of the V–V pairs at 2.94 Å and in 1/3 at 4.16 Å. The pairs that N bridges at over 140° are V–N–V at 4.16 Å (180°), 1/3 opposed. The moments within atomic spheres, whose radii are about 0.4 of each atom's shortest bond and so grow with it, are V ±1.09 μB.", "This is the lowest state found from seven collinear starts. On the structure relaxed from parallel spins, rougher runs with fewer k-points give the states these energies in meV per V, by the share of V–V pairs that are opposed: 2/3 at 2.91 Å and none at 4.11 Å, −107; half at 2.91 Å and all at 4.11 Å, −95; 7/12 at 2.91 Å and half at 4.11 Å, −88; this order (2/3 at 2.91 Å and 1/3 at 4.11 Å), −81; parallel (0.3 μB on V), 0. With each relaxed and with the full k-points, this state lies 141 meV per V below parallel spins. The order that is lowest in the list ends 6.1 meV per V above this one.", "This order strains the crystal by up to 2.5%, which is averaged out in the structure above. Before that averaging, V has 6 N (2 at 2.03 and 4 at 2.11 Å).", "Band gap (r²SCAN): none, so it is a metal. The density of states at the Fermi level, averaged over about 0.1 eV, is 0.63 per eV per atom."]}, "run_times": {"this_calculation": ["ABINIT, r²SCAN single point, 14 runs: from 29 s (2 atoms, 13×13×13 k-mesh, light settings) to 28 min (8 atoms, 864 k-points, spin-polarised, light settings) on 16 vCPUs, summing to 99 min.", "The learned potential PET-OMat, finite-difference Hessian to precondition DFT's relaxation, 10 runs: from 6 s (2 atoms) to 10 s (8 atoms) on 4 vCPUs, summing to 82 s.", "ABINIT, r²SCAN relaxation, 10 runs (spin-polarised): from 2.5 min (2 atoms, 14×14×14 k-mesh, 2 steps) to 22 min (4 atoms, 4,096 k-points, 3 steps) on 16 vCPUs, summing to 85 min.", "ABINIT, r²SCAN single point, with its SCF unconverged, 2 runs (2 atoms, 13×13×13 k-mesh, spin-polarised, light settings): 9.4 to 11 min each on 16 vCPUs.", "ABINIT, check of an input that wasn't run, unfinished: 1 s on 16 vCPUs (Intel Xeon).", "ABINIT, r²SCAN single point with band energies (8 atoms, 2,048 k-points, bands at 153 k-points, spin-polarised): 15 min on 16 vCPUs (AMD EPYC).", "Together these used 59 vCPU-hours."]}}